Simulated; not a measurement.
{"formula": "K3PdHS2O6Cl2", "space_group": "Cmc2_1", "property": "electronic permittivity and Born charges", "method": {"name": "HSE06 perturbation theory, with the ions held, on the structure from r²SCAN", "program": "dft", "known_error": "In our tests of HSE06 on 19 crystals without moments, the electronic permittivity was typically 2% from the measured one, and at worst 35% too low, but no tested crystal was molecular or hydrogen-bonded."}, "notes": ["The indices and the reflectance, at normal incidence, hold well below the gap and above the vibrations, and the polarisability is by Clausius and Mossotti's relation. A single permittivity is a mean over directions, and the single index and the reflectance follow from the mean electronic permittivity. The principal indices are listed lowest first, and the birefringence is their spread.", "Tensors have x along a and y in the plane of a and b, and a Born tensor is that of the atom at its site's listed position, with a row for each direction of the field. An element's sites are numbered in the structure's order.", "The remaining notes are on the crystal's structure and ground state.", "In our tests on compounds of Rh, Ir, Pd, Pt or Au with oxygen or a halogen, the gap in r²SCAN was typically 30 to 50% narrower than HSE06's, which may itself be too wide."], "caution": "Some of these results are doubtful; see the notes after them.", "values": {"electronic_permittivity": 2.62, "refractive_index": 1.62, "principal_refractive_indices": [1.571, 1.593, 1.689], "birefringence": 0.118, "reflectance_below_the_gap": 0.056, "electronic_polarisability_Å3_per_formula_unit": 23.1, "electronic_permittivity_tensor": [[2.85, 0, 0], [0, 2.54, 0], [0, 0, 2.47]], "born_charges_e": [{"site": "K1", "mean": 1.13, "tensor": [[0.81, 0, 0], [0, 1.26, 0.04], [0, -0.21, 1.31]]}, {"site": "K2", "mean": 1.3, "tensor": [[1.5, -0.24, -0.13], [-0.16, 1.18, 0.01], [-0.01, 0, 1.2]]}, {"site": "Pd", "mean": 0.46, "tensor": [[0.79, 0, 0], [0, 0.39, 0.28], [0, 0.34, 0.2]]}, {"site": "H", "mean": 0.72, "tensor": [[1.49, 0, 0], [0, 0.33, 0.1], [0, 0.09, 0.34]]}, {"site": "S", "mean": 2.91, "tensor": [[3.21, -0.13, 0.24], [-0.04, 2.84, 0.2], [-0.02, 0.03, 2.69]]}, {"site": "Cl", "mean": -0.96, "tensor": [[-1.01, 0.4, 0.3], [0.38, -0.99, -0.22], [0.33, -0.25, -0.89]]}, {"site": "O1", "mean": -1.44, "tensor": [[-1.62, 0.02, -0.09], [0.14, -1.83, -0.5], [0.04, -0.44, -0.88]]}, {"site": "O2", "mean": -1.46, "tensor": [[-1.39, 0.18, -0.71], [0.04, -1.12, 0.32], [-0.42, 0.45, -1.88]]}, {"site": "O3", "mean": -1.49, "tensor": [[-2.23, -0.31, 0.37], [-0.37, -1.07, 0.09], [0.24, 0.03, -1.17]]}]}, "structure": {"cell": {"a": 15.113, "b": 10.405, "c": 7.034}, "sites": [["K", "4a", 0, 0.1226, 0], ["K", "8b", 0.2232, 0.3571, 0.1813], ["Pd", "4a", 0, 0.2495, 0.5257], ["H", "4a", 0, 0.4924, 0.7517], ["S", "8b", 0.1091, 0.3544, 0.6822], ["Cl", "8b", 0.1119, 0.1191, 0.3752], ["O", "8b", 0.0787, 0.4882, 0.7459], ["O", "8b", 0.1286, 0.2763, 0.8534], ["O", "8b", 0.1897, 0.3745, 0.5691]], "relaxed_in": "r²SCAN", "starting_structure": "a calculated one from the Materials Project"}, "ground_state": {"method": "r²SCAN", "program": "dft", "energy_above_hull_meV_per_atom": 62, "magnetic_order": "none"}, "notes_on_the_results": {"notes": ["The structure's stability wasn't tested in HSE06. In r²SCAN a vibration at Γ is imaginary, at 540i cm⁻¹."]}, "run_times": {"this_property": ["HSE06 single point (30 atoms, 8 k-points): 56 s on 16 vCPUs (Intel Xeon).", "HSE06 DFPT permittivity and Born charges with their ground state (30 atoms, 8 k-points, further k-points of its own for the field's response): 1.9 min on 32 vCPUs (Intel Xeon).", "Together these used 77 vCPU-minutes."]}}